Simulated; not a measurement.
{"formula": "Ga3Sn", "space_group": "Cmcm", "property": "plasma frequency and Fermi velocity", "method": {"name": "r²SCAN", "program": "The DFT code and BoltzTraP2 26.3.1", "known_error": "In our tests on 28 metals, its plasma frequencies missed the measured ones by 13% in the median and were mostly too high, most of all in the magnets Fe and FeSn, at 1.7 and 2.6 times the measured."}, "notes": ["BoltzTraP2 interpolated the bands from 3936 irreducible k-points. The sums over the Fermi surface are at 300 K, without spin–orbit coupling. The plasma frequency is Drude's, unscreened. All electrons are taken to have one mean free path λ, which isn't calculated. Correlations that make electrons heavier are left out.", "The remaining notes are on the crystal's structure and ground state.", "r²SCAN puts grey tin, the reference for Sn, about 0.1 eV per atom too far below white tin, the metal (against the real difference in Mehl et al., arXiv:2010.07168). So a metal's formation energy can be about 0.1 eV too high for each Sn atom, as our fit to measured intermetallics also finds, with a wide scatter. That changes its energy above the hull only where elemental Sn is a competing phase."], "values": {"plasma_frequency_eV": 9.91, "rms_fermi_velocity_1e5_m_per_s": 14.0, "resistivity_times_mean_free_path_1e-16_ohm_m2": 7.4, "lowest_plasma_frequency_eV": 9.03, "highest_plasma_frequency_eV": 10.62, "resistivity_times_mean_free_path_along_best_axis_1e-16_ohm_m2": 6.6, "resistivity_times_mean_free_path_along_worst_axis_1e-16_ohm_m2": 8.52}, "structure": {"cell": {"a": 5.224, "b": 10.77, "c": 5.834}, "sites": [["Ga", "4c", 0, 0.1595, 0.25], ["Ga", "8f", 0, 0.3765, 0.5158], ["Sn", "4c", 0, 0.8848, 0.25]], "relaxed_in": "r²SCAN", "starting_structure": "a calculated one from the Alexandria database"}, "ground_state": {"method": "r²SCAN", "program": "dft", "energy_above_hull_meV_per_atom": 153, "magnetic_order": "none"}, "notes_on_the_results": {"notes": ["The plasma frequency is 10.62 eV along c, 10.01 along a and 9.03 along b, with a root mean square of 9.91. On their own k-mesh, these sums have 0.39 states per eV and atom at the Fermi level.", "The resistivity times λ is 6.60 × 10⁻¹⁶ Ω m² along c, 7.34 along a and 8.52 along b, with a harmonic mean of 7.40."]}, "run_times": {"this_property": ["r²SCAN single point with band energies (8 atoms, 300 k-points, bands at 98 k-points): 19 s on 4 vCPUs (AMD EPYC).", "r²SCAN single point with band energies, 9 runs (8 atoms, 300 k-points): from 10 s (bands at 235 k-points) to 35 s (bands at 1,968 k-points) on 16 vCPUs (AMD EPYC), summing to 2.8 min.", "BoltzTraP2, band interpolation and Boltzmann transport, 4 runs (8 atoms, 8 bands): from 13 s (98 irreducible k-points) to 20 s (1,446 irreducible k-points) on 4 vCPUs (Intel Xeon), summing to 64 s.", "BoltzTraP2, band interpolation and Boltzmann transport (8 atoms, 8 bands, 3,936 irreducible k-points): 59 s on 32 vCPUs (AMD EPYC).", "Together these used 82 vCPU-minutes."]}}